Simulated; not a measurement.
{"formula": "V5O9", "space_group": "P-1", "property": "an insulator's band gap by Slater's half-occupation idea, a semilocal stand-in for GW", "method": {"name": "the DFT-1/2 method, starting from the crystal as relaxed in r²SCAN+U (U = 1 eV on V)", "program": "VASP 6.6.1; Quantum ESPRESSO 7.5 for the free atoms' tabulated potentials", "run_in": "PBEsol-1/2", "in_general": "Ferreira, Marques and Teles's method (2008) adds to PBEsol the change in an atom's potential on losing half an electron, cut off to give the widest gap. It is self-consistent, without spin–orbit coupling. Against Tran and Blaha's measured gaps (2017), ours average 0.3 eV too wide for 32 semiconductors (at worst 1.0), and too narrow for five wide-gap oxides (0.5), seven wide-gap halides (1.0), and copper(I) oxide and halides (0.9). Quantum ESPRESSO's atomic code gives that change in the potential, and VASP the levels. Our own scripts trim the change, add it to the PAW data, choose the shells and radii, and find the band edges.", "caveats": ["The method is poor for magnets. In our tests the gaps of Fe₂O₃, MnO and NiO lay 0.6, 1.6 and 3.3 eV under the measured ones, Cr₂O₃'s wasn't widened, and CoO's and EuO's stayed closed. Both spins have the same correction here, but Doumont, Tran and Blaha (2019) did little better on the first five with one that depends on the spin. It can also err the other way: ferromagnetic GdN got a least direct gap of 1.9 eV, for a measured optical gap of 0.9 (Trodahl et al., 2007).", "Its base functional and its rule for d shells were kept here partly because the alternatives overshot measured gaps further, and this crystal may have been among those compared."]}, "notes": ["The method is poor for magnets. In our tests the gaps of Fe₂O₃, MnO and NiO lay 0.6, 1.6 and 3.3 eV under the measured ones, Cr₂O₃'s wasn't widened, and CoO's and EuO's stayed closed. Both spins have the same correction here, but Doumont, Tran and Blaha (2019) did little better on the first five with one that depends on the spin. It can also err the other way: ferromagnetic GdN got a least direct gap of 1.9 eV, for a measured optical gap of 0.9 (Trodahl et al., 2007)."], "caution": "Some of these results are doubtful; see the notes after them.", "structure": {"cell": {"a": 5.5, "b": 6.962, "c": 8.405, "alpha": 70.55, "beta": 74.75, "gamma": 71.83}, "sites": [["V", "1a", 0, 0, 0], ["V", "1c", 0, 0.5, 0], ["V", "2i", 0.2659, 0.1832, 0.5754], ["V", "2i", 0.2781, 0.6776, 0.5833], ["V", "2i", 0.3599, 0.6634, 0.1962], ["V", "2i", 0.3594, 0.1449, 0.2125], ["O", "2i", 0.0281, 0.688, 0.756], ["O", "2i", 0.0636, 0.7022, 0.4194], ["O", "2i", 0.0907, 0.696, 0.0789], ["O", "2i", 0.2526, 0.9631, 0.136], ["O", "2i", 0.2873, 0.9961, 0.7942], ["O", "2i", 0.3113, 0.9643, 0.4647], ["O", "2i", 0.3718, 0.3498, 0.9772], ["O", "2i", 0.4087, 0.3488, 0.3269], ["O", "2i", 0.419, 0.3679, 0.633]], "relaxed_in": "r²SCAN+U (U = 1 eV on V)", "starting_structure": "a measured one from the Crystallography Open Database"}, "values": {"band_gap_in_PBEsol-1/2_in_eV": 0, "excess_of_the_least_direct_gap_over_the_band_gap_in_PBEsol-1/2_in_eV": null}, "notes_on_the_results": {"notes": ["Band gap in PBEsol-1/2, by VASP, on the structure and in the magnetic order that r²SCAN+U gave: none, as the valence and conduction bands overlap, by at least 0.16 eV. It began from free atoms with the ground state's moments, so a shell that has a choice of orbitals may have filled others than the ground state's.", "In plain PBEsol, the valence top's projection on the atoms' orbitals is 87% V d and 11% O p. Half an electron was taken from V 3d.", "The radius was scanned on a coarser k-mesh, where plain PBEsol gives no gap, and its bands overlap by at least 0.14 eV. With V 3d's potential cut off at any of 8 radii from 0.49 to 2.36 Å, there is no gap.", "With the correction, the projection is 84% V d and 14% O p at the valence top, and 85% V d and 14% O p at the conduction bottom. Both edges have much V d in them. The correction lowers all of a shell's orbitals alike, so the method is unreliable for such a gap.", "Band gap in r²SCAN+U itself, by our DFT code in the ground state: none, or under 0.05 eV, as the valence and conduction bands touch or nearly do.", "Moments within atomic spheres in PBEsol-1/2: V 0.89 to 1.49 μB (r²SCAN+U has 0.87 to 1.42)."], "on_the_method": {"caveats": ["Band gap in PBEsol-1/2, by VASP, on the structure and in the magnetic order that r²SCAN+U gave: none, as the valence and conduction bands overlap, by at least 0.16 eV. It began from free atoms with the ground state's moments, so a shell that has a choice of orbitals may have filled others than the ground state's.", "With the correction, the projection is 84% V d and 14% O p at the valence top, and 85% V d and 14% O p at the conduction bottom. Both edges have much V d in them. The correction lowers all of a shell's orbitals alike, so the method is unreliable for such a gap."]}}, "run_times": {"this_calculation": ["VASP, PBEsol-1/2 ground state and band-edge search, with the coarser runs that choose the correction (28 atoms, 90 k-points, spin-polarised): 5.7 h on 16 vCPUs (AMD EPYC)."]}}